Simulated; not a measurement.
{"formula": "Bi2CoPdO6", "space_group": "P2_1/c", "property": "effective masses", "method": {"name": "r²SCAN+U without spin–orbit coupling or phonons, as the bare bands' conductivity masses, averaged over each edge's carriers at 300 K", "program": "The DFT code and BoltzTraP2 26.3.1", "known_error": "We have no test on magnets, whose masses depend strongly on the functional and the U."}, "notes": ["A carrier's mass is the harmonic mean over directions.", "The distance to the next band is the least at one k-point, among the states within 0.1 eV of the edge.", "Spin–orbit coupling on its heavy atoms can change the masses markedly.", "The moments are held in their order, which a real crystal may have lost at 300 K. Another order, even of nearly the same energy, can halve or double a heavy mass.", "These masses can depend strongly on the U, and with the same U two codes differed by a quarter in one of our tests. Real carriers in such a crystal may hop as small polarons, which are left out.", "The remaining notes are on the crystal's structure and ground state.", "In our tests on oxides, the gap in r²SCAN with a U missed measured ones by 0.5 eV on average, and was about as often too wide as too narrow.", "r²SCAN+U can choose the wrong magnetic order, or give one to a crystal that really has none."], "caution": "Some of these results are doubtful; see the notes after them.", "structure": {"cell": {"a": 5.441, "b": 5.799, "c": 9.459, "beta": 124.33}, "sites": [["Bi", "4e", 0.2459, 0.0618, 0.7363], ["Co", "2a", 0, 0, 0], ["Pd", "2d", 0.5, 0, 0.5], ["O", "4e", 0.1525, 0.0376, 0.2542], ["O", "4e", 0.2121, 0.6798, 0.0301], ["O", "4e", 0.3612, 0.2137, 0.0606]], "relaxed_in": "r²SCAN+U (U = 2.3 eV on Co)", "starting_structure": "a calculated one from the Open Quantum Materials Database"}, "values": {"electron_mass_mₑ": 1.2, "electron_masses_by_direction_mₑ": {"along c": 1.1, "along b": 1.3, "normal to the bc plane": 1.4}, "electron_density_of_states_mass_mₑ": 2.5, "effective_density_of_conduction_states_at_300_K_per_cm3": 1e+20, "distance_to_the_next_conduction_band_of_its_spin_eV": 0.0, "hole_mass_mₑ": 2.5, "hole_masses_by_direction_mₑ": {"at 4° from c": 1.4, "along b": 3.0, "at 4° from the normal to the bc plane": 6.2}, "hole_density_of_states_mass_mₑ": 3.5, "effective_density_of_valence_states_at_300_K_per_cm3": 1.6e+20, "distance_to_the_next_valence_band_of_its_spin_eV": 0.05}, "ground_state": {"method": "r²SCAN+U", "program": "dft", "energy_above_hull_meV_per_atom": 53, "magnetic_order": "antiferromagnetic"}, "notes_on_the_results": {"notes": ["Two bands of one spin meet at the conduction bottom.", "HSE06 puts a band edge in another valley, so the masses may differ from these.", "The gap of these bands, 1.04 eV, is well under HSE06's, 1.85, but HSE06 can overstate the gaps of such compounds, so either may be the nearer.", "The magnetic cell is twice as large as the crystal's primitive cell. That folds the bands, so the next band can be the same one, brought from another wavevector."]}, "run_times": {"this_property": ["r²SCAN+U single point with band energies, 9 runs (40 atoms, 80 k-points, spin-polarised): from 43 s (bands at 1 k-point) to 3.0 min (bands at 265 k-points) on 16 vCPUs (AMD EPYC), summing to 18 min.", "BoltzTraP2, band interpolation and Boltzmann transport (40 atoms, 20 bands, 554 irreducible k-points): 26 s on 4 vCPUs (AMD EPYC).", "Together these used 4.7 vCPU-hours."]}}